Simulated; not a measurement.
{"material": "amorphous SiO₂/largely crystalline HfO₂ with an oxide layer of 50% Ca and 50% La, at 3.6×10¹⁴ cations/cm²", "family": "thinner and thicker dipole layers between amorphous silica and largely crystalline hafnia", "design": {"dopant": "Ca", "codopant": "La", "share": 50, "cations": 4}, "added_cations_1e14_per_cm2": {"Ca": 1.81, "La": 1.81}, "method": "Learned potentials made this structure. NEP89 quenched the two films, and PET-MAD relaxed them, and then, with every mass set to 25 u, melted the middle of the stack at 5000 K, held it at 3200 K for 4.5 ps, cooled it to 1400 K in 9 ps and then to 100 K, and relaxed it. r²SCAN at 500 eV (PAW, Γ point, dipole correction) then relaxed it for up to 12 steps, towards 0.12 eV/Å. Atoms tagged 0 stayed where the potentials put them, and those tagged 2 moved as one body. The undoped stacks' and crystalline oxides' values were calculated beforehand in the DFT code, with the same PAW files. A threshold shift is the vacuum step of a blank, which is the same stack with a layer of HfO₂, less this stack's. The blank's layer has as many cations as this one. What HSE06 adds to the blank is taken from a blank with eight. No cell was tested for whether bonds still join the silica to the hafnia.", "check_against_measurements": "At this dose the method failed its check. With La, Al and Y, mean shifts from the blank were 0.165 V off, where predicting no shift gives 0.166, though the three came out in the measured order. From the stack with no layer, which wasn't the check's zero, they were 0.05 V off. The measured values were interpolated or scaled from other doses, and the other elements and quantities are unchecked at this one. No measured shift was compared for Ca. Measured with La alone, in other stacks: −55 mV for each 10¹⁴/cm² (Suarez-Segovia et al., IEEE Electron Device Letters), and −0.35 V from a cap of unknown dose (Sato et al., VLSI Symposium 2008).", "limits": "There is no silicon channel, gate metal or fixed charge, and the layer was put at the interface by hand. The potentials have no explicit long-range electrostatics. PET-MAD's energies favour large dipoles more than r²SCAN's do, so it probably exaggerates differences between layers. The slab's free faces can set its gap. The melt's height is fixed by an assumed volume for each oxide, which the added thickness mostly repeats.", "note": "This is one small glass. Its step scatters from glass to glass by 0.6 to 1.2 V, depending on the layer, so only the mean of many is a prediction. A state's shares are as the DFT code divides it among the atoms, and another division would give other shares.", "zero_of_the_shifts": "The blank only adds HfO₂ to HfO₂, which should shift nothing, yet its vacuum step lies 0.21 ± 0.05 V from that of the stack with no layer, for an unknown cause. So the zero of these shifts is unsure by about that much, and those from the blank were mostly more negative than the measured ones.", "threshold_shift_of_all_cells_V": {"mean": -0.35, "standard_error": 0.078, "cells": 127, "mean_from_the_stack_with_no_layer": -0.136}, "r2SCAN": {"vacuum_step_hafnia_less_silica_eV": -0.169, "slab_gap_eV": 3.867, "highest_filled_state_shares": {"Si": 0.02, "O": 0.95, "Hf": 0.03, "Ca": 0.0, "La": 0.0}, "lowest_empty_state_shares": {"Si": 0.36, "O": 0.62, "Hf": 0.0, "Ca": 0.02, "La": 0.0}, "threshold_shift_V": -1.165, "largest_force_left_eV_per_angstrom": 0.046, "dopants": {"Ca": {"effective_coordination_number": 3.74, "oxygen_bond_angstrom": 2.219, "share_of_its_oxygens_on_Si": 1.0, "share_of_its_oxygens_on_Hf": 0.0}, "La": {"effective_coordination_number": 5.1, "oxygen_bond_angstrom": 2.444, "share_of_its_oxygens_on_Si": 0.67, "share_of_its_oxygens_on_Hf": 0.56}}, "Si_O_Si_bridges": 40, "oxygens_on_one_Si": 15, "O_O_bonds": 0}, "structure_from_the_learned_potentials": {"cell_angstrom": [10.5, 10.5, 28.0], "elements": "Si O O Si Si O O O O Si O O O Si O Si O Si O O O O Si O Si Si Si Si O O Si O O O Si Si Si Si O O O O Si O O O Si O O O O O O O O Si O O O O O O O O O Si O Si O Si O Si O O O Hf O O Hf O Hf Hf Hf O O Hf Hf O Hf O O O Hf O Hf O O O O O Hf Hf O O Hf O Hf O O O O O O Hf Hf O O Hf O O O O O Hf O Hf O O O Hf O Hf O O O Hf Hf O O Hf O O O O Ca O Ca La La O O O O", "tags": "011110101110101011011100011100110011010010000101001111111101111000100001212211212121211222211211112122212211112111122122121122222212211212112121111111111", "positions_angstrom": [[6.169, 8.598, 8.496], [1.069, 0.079, 11.354], [9.626, 3.124, 9.678], [10.139, 10.054, 10.932], [6.761, 1.376, 15.597], [3.147, 6.063, 6.737], [3.092, 6.181, 11.067], [7.966, 6.501, 5.994], [5.69, 8.243, 10.035], [9.378, 6.514, 11.728], [8.166, 1.639, 14.801], [3.481, 0.656, 8.157], [0.181, 3.365, 12.288], [1.668, 5.991, 7.427], [6.569, 8.183, 12.756], [1.436, 3.488, 6.128], [0.758, 8.368, 13.893], [9.975, 9.385, 13.845], [7.749, 8.847, 8.688], [2.544, 4.888, 15.508], [4.995, 1.259, 10.164], [0.45, 6.849, 11.309], [9.06, 3.06, 6.474], [9.16, 4.525, 7.118], [2.323, 1.757, 8.345], [10.252, 3.952, 10.904], [4.323, 5.338, 11.728], [1.623, 6.094, 10.414], [2.502, 4.258, 5.115], [5.231, 5.897, 5.337], [8.902, 7.97, 9.311], [7.558, 3.479, 17.314], [0.892, 1.212, 8.866], [1.892, 6.64, 8.907], [6.433, 7.536, 11.347], [9.769, 1.611, 15.126], [6.396, 6.218, 6.481], [2.391, 8.639, 14.157], [6.425, 4.864, 7.418], [9.197, 1.808, 7.507], [3.886, 5.173, 13.257], [5.918, 7.503, 7.337], [6.14, 3.351, 6.841], [2.119, 2.193, 6.792], [5.834, 2.175, 7.911], [2.982, 2.772, 9.416], [3.899, 4.96, 5.764], [3.178, 8.991, 12.845], [10.445, 3.09, 5.533], [4.702, 3.563, 6.092], [5.219, 5.674, 15.4], [3.284, 1.742, 11.936], [1.09, 4.61, 10.241], [7.368, 0.835, 17.109], [5.735, 6.088, 11.445], [3.95, 2.474, 10.719], [4.603, 3.899, 11.047], [9.24, 0.638, 10.062], [7.493, 2.953, 5.959], [9.079, 5.064, 11.122], [8.174, 7.359, 10.758], [10.156, 8.81, 9.805], [10.408, 0.453, 14.12], [9.209, 6.753, 8.325], [0.376, 6.528, 6.507], [5.028, 0.92, 8.575], [9.404, 9.438, 12.279], [9.854, 1.72, 8.99], [5.696, 10.062, 8.075], [9.309, 6.097, 6.877], [1.32, 4.409, 7.488], [3.712, 5.762, 14.777], [7.368, 10.085, 21.067], [4.146, 5.712, 17.839], [2.115, 2.349, 22.833], [5.619, 3.72, 21.358], [3.012, 7.232, 14.743], [8.934, 9.067, 15.046], [3.87, 6.304, 22.46], [2.172, 8.733, 19.135], [2.118, 3.719, 21.36], [5.562, 9.985, 17.388], [9.118, 8.971, 21.36], [5.662, 0.829, 18.96], [5.621, 5.159, 22.884], [7.363, 2.12, 18.798], [0.423, 7.412, 18.658], [7.367, 7.559, 20.876], [0.37, 6.306, 22.46], [0.366, 7.558, 20.876], [9.118, 7.6, 22.833], [5.631, 8.435, 19.191], [2.306, 9.882, 17.257], [5.62, 10.409, 22.883], [2.201, 4.77, 17.631], [5.939, 10.48, 15.401], [9.101, 8.75, 19.164], [10.12, 1.091, 16.64], [2.115, 7.599, 22.835], [9.086, 3.454, 19.291], [2.118, 8.97, 21.362], [7.37, 6.305, 22.459], [3.863, 7.558, 20.877], [7.374, 8.68, 17.182], [0.368, 1.056, 22.458], [0.368, 10.083, 21.07], [0.257, 2.16, 18.706], [9.199, 6.271, 18.932], [2.344, 9.804, 15.284], [0.09, 2.926, 14.802], [0.364, 2.307, 20.874], [3.963, 8.606, 17.22], [3.742, 3.341, 17.259], [9.06, 4.836, 17.544], [7.454, 7.422, 18.792], [9.118, 10.409, 22.884], [3.862, 2.307, 20.874], [5.606, 4.316, 17.012], [0.37, 4.835, 21.071], [2.119, 10.408, 22.884], [2.116, 3.414, 19.253], [5.616, 2.35, 22.829], [0.323, 3.687, 17.388], [3.785, 7.37, 18.809], [2.121, 5.157, 22.885], [3.869, 1.056, 22.458], [9.116, 2.35, 22.829], [3.869, 4.834, 21.07], [5.616, 7.6, 22.832], [9.119, 3.721, 21.358], [0.575, 6.14, 17.048], [7.369, 1.057, 22.456], [3.868, 10.083, 21.07], [9.122, 0.88, 18.933], [6.907, 5.897, 17.7], [5.618, 8.971, 21.359], [3.833, 2.032, 18.716], [7.364, 2.31, 20.873], [0.368, 8.994, 17.295], [9.074, 9.956, 17.423], [9.12, 5.159, 22.884], [2.046, 6.221, 19.09], [7.369, 4.836, 21.068], [1.868, 0.962, 18.529], [1.42, 1.753, 13.059], [5.617, 3.41, 19.11], [3.222, 10.064, 11.11], [0.239, 5.222, 14.613], [7.322, 7.341, 14.879], [3.916, 0.639, 17.219], [5.839, 2.678, 15.71], [8.777, 5.56, 15.692], [9.079, 6.648, 13.262]]}, "structure_after_r2SCAN": {"cell_angstrom": [10.5, 10.5, 28.0], "elements": "Si O O Si Si O O O O Si O O O Si O Si O Si O O O O Si O Si Si Si Si O O Si O O O Si Si Si Si O O O O Si O O O Si O O O O O O O O Si O O O O O O O O O Si O Si O Si O Si O O O Hf O O Hf O Hf Hf Hf O O Hf Hf O Hf O O O Hf O Hf O O O O O Hf Hf O O Hf O Hf O O O O O O Hf Hf O O Hf O O O O O Hf O Hf O O O Hf O Hf O O O Hf Hf O O Hf O O O O Ca O Ca La La O O O O", "tags": "011110101110101011011100011100110011010010000101001111111101111000100001212211212121211222211211112122212211112111122122121122222212211212112121111111111", "positions_angstrom": [[6.169, 8.598, 8.496], [1.086, 0.042, 11.362], [9.696, 3.141, 9.658], [10.151, 10.038, 10.932], [6.718, 1.164, 15.63], [3.147, 6.063, 6.737], [3.133, 6.226, 11.07], [7.966, 6.501, 5.994], [5.715, 8.218, 10.035], [9.412, 6.5, 11.728], [8.122, 1.428, 14.831], [3.481, 0.656, 8.157], [0.206, 3.304, 12.297], [1.668, 5.991, 7.427], [6.602, 8.137, 12.762], [1.436, 3.488, 6.128], [0.781, 8.28, 13.855], [9.986, 9.28, 13.83], [7.749, 8.847, 8.688], [2.516, 4.779, 15.502], [4.992, 1.27, 10.16], [0.465, 6.87, 11.286], [9.06, 3.06, 6.474], [9.16, 4.525, 7.118], [2.323, 1.757, 8.345], [10.308, 3.932, 10.92], [4.34, 5.335, 11.722], [1.658, 6.111, 10.428], [2.502, 4.258, 5.115], [5.231, 5.897, 5.337], [8.902, 7.97, 9.313], [7.525, 3.277, 17.341], [0.892, 1.212, 8.866], [1.892, 6.64, 8.907], [6.461, 7.508, 11.348], [9.725, 1.452, 15.154], [6.396, 6.218, 6.481], [2.397, 8.557, 14.19], [6.425, 4.864, 7.418], [9.197, 1.808, 7.507], [3.898, 5.12, 13.245], [5.918, 7.503, 7.337], [6.14, 3.351, 6.841], [2.119, 2.193, 6.792], [5.834, 2.175, 7.911], [2.991, 2.781, 9.393], [3.899, 4.96, 5.764], [3.22, 8.992, 12.923], [10.445, 3.09, 5.533], [4.702, 3.563, 6.092], [5.18, 5.52, 15.44], [3.254, 1.754, 11.918], [1.165, 4.608, 10.312], [7.332, 0.638, 17.143], [5.769, 6.057, 11.445], [3.938, 2.482, 10.711], [4.597, 3.907, 11.014], [9.253, 0.648, 10.08], [7.493, 2.953, 5.959], [9.14, 5.048, 11.123], [8.194, 7.332, 10.752], [10.156, 8.822, 9.776], [10.408, 0.345, 14.119], [9.209, 6.753, 8.325], [0.376, 6.528, 6.507], [5.028, 0.92, 8.575], [9.42, 9.374, 12.26], [9.854, 1.72, 8.99], [5.696, 10.062, 8.075], [9.309, 6.097, 6.877], [1.32, 4.409, 7.488], [3.692, 5.655, 14.786], [7.33, 9.856, 21.105], [4.111, 5.515, 17.877], [2.076, 2.121, 22.871], [5.58, 3.492, 21.395], [3.024, 7.137, 14.739], [8.948, 8.934, 15.026], [3.832, 6.076, 22.498], [2.131, 8.525, 19.182], [2.08, 3.491, 21.398], [5.515, 9.788, 17.443], [9.079, 8.742, 21.398], [5.642, 0.624, 19.003], [5.583, 4.931, 22.922], [7.33, 1.919, 18.83], [0.377, 7.214, 18.69], [7.328, 7.33, 20.914], [0.332, 6.078, 22.498], [0.327, 7.33, 20.914], [9.08, 7.372, 22.871], [5.597, 8.234, 19.219], [2.26, 9.695, 17.328], [5.582, 10.181, 22.921], [2.162, 4.58, 17.651], [5.908, 10.256, 15.447], [9.053, 8.55, 19.196], [10.081, 0.91, 16.657], [2.077, 7.371, 22.873], [9.044, 3.257, 19.318], [2.079, 8.742, 21.399], [7.332, 6.077, 22.497], [3.825, 7.33, 20.915], [7.356, 8.471, 17.196], [0.33, 0.828, 22.496], [0.33, 9.855, 21.108], [0.219, 1.974, 18.746], [9.164, 6.074, 18.963], [2.297, 9.67, 15.358], [0.002, 2.796, 14.827], [0.326, 2.079, 20.912], [3.912, 8.415, 17.27], [3.693, 3.151, 17.271], [9.006, 4.642, 17.58], [7.417, 7.223, 18.829], [9.08, 10.18, 22.921], [3.823, 2.079, 20.912], [5.566, 4.126, 17.037], [0.332, 4.606, 21.108], [2.081, 10.18, 22.922], [2.087, 3.22, 19.278], [5.577, 2.122, 22.867], [0.285, 3.503, 17.426], [3.744, 7.168, 18.849], [2.083, 4.929, 22.923], [3.83, 0.828, 22.496], [9.077, 2.122, 22.867], [3.83, 4.606, 21.108], [5.578, 7.372, 22.87], [9.08, 3.493, 21.396], [0.517, 5.956, 17.063], [7.331, 0.829, 22.494], [3.829, 9.855, 21.108], [9.093, 0.683, 18.964], [6.87, 5.676, 17.774], [5.579, 8.743, 21.397], [3.795, 1.851, 18.748], [7.325, 2.082, 20.911], [0.329, 8.803, 17.341], [9.043, 9.764, 17.456], [9.081, 4.931, 22.921], [1.999, 6.02, 19.098], [7.331, 4.608, 21.106], [1.825, 0.773, 18.58], [1.427, 1.698, 13.12], [5.57, 3.203, 19.123], [3.262, 10.067, 11.195], [0.175, 5.102, 14.656], [7.312, 7.236, 14.891], [3.883, 0.446, 17.276], [5.796, 2.467, 15.751], [8.71, 5.412, 15.722], [9.104, 6.599, 13.263]]}, "run_times": ["melt and quench of 2 cells with the learned potential PET-MAD, 64 runs (153 atoms): 2,078 to 5,791 s each on 4 vCPUs (AMD EPYC, Intel Xeon).", "r²SCAN relaxation, 127 runs (153 atoms): 92 to 796 s each on 16 vCPUs (AMD EPYC, Intel Xeon).", "HSE06 single point, 4 runs (153 atoms): 467 to 1,190 s each on 16 vCPUs (AMD EPYC, Intel Xeon)."]}